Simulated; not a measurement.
{"formula": "IrCu3Zn4", "space_group": "Pmma", "property": "Bader charges", "method": {"name": "r²SCAN, with Bader's analysis of the density", "program": "our DFT code", "known_error": "In our tests on over 100 crystals, our DFT code's and VASP's mean charges of an element differed by 0.01 e in the median, and by about 0.3 e at most, in perchlorates, where our DFT code's match a calculation with all the electrons."}, "notes": ["Sites are numbered by element in the order of the structure's list, and are given only where an element's atoms differ by 0.05 e or more.", "A Bader charge is not an oxidation state: in a salt it's usually smaller, and in an alloy it also counts how the atoms share the space.", "Our own script averages the atoms' charges, and gives any maximum of the density on a bond between two like atoms of a non-metal or metalloid to those atoms.", "Electrons between the atoms, as in an electride, count as an atom's unless the density has a maximum there.", "The values leave out spin–orbit coupling."], "caution": "The crystal's structure or ground state is in some doubt; see the notes after the results.", "structure": {"cell": {"a": 8.552, "b": 5.443, "c": 4.412}, "sites": [["Ir", "2a", 0, 0, 0], ["Cu", "2b", 0, 0.5, 0], ["Cu", "2e", 0.25, 0, 0.3785], ["Cu", "2f", 0.25, 0.5, 0.3747], ["Zn", "4h", 0, 0.2533, 0.5], ["Zn", "4k", 0.25, 0.2539, 0.8838]], "relaxed_in": "r²SCAN", "starting_structure": "a calculated one from the Alexandria database"}, "values": {"mean_charges_e": {"Ir": -1.02, "Cu": -0.06, "Zn": 0.3}, "charges_of_unlike_sites_e": {"Cu1": -0.03, "Cu2": 0.02, "Cu3": -0.17}, "mean_basin_volumes_Å3": {"Ir": 19.1, "Cu": 12.3, "Zn": 11.6}}, "ground_state": {"method": "r²SCAN", "program": "our DFT code", "energy_above_hull_meV_per_atom": 42, "magnetic_order": "none"}, "notes_on_the_results": {"notes": ["The remaining notes are on the crystal's structure and ground state.", "Started from a learned potential's guess instead, DFT relaxes the crystal into another form, with space group P4/mmm and 12.80 Å³ per atom, which is 4 meV per atom lower."]}, "run_times": {"this_property": ["Our DFT code, r²SCAN single point with Bader charges (16 atoms, 450 k-points): 23 s on 16 vCPUs (AMD EPYC)."]}}